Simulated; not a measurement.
{"formula": "V3Pd", "space_group": "Cmmm", "property": "magnetic moments under pressure", "method": {"name": "r²SCAN, from cells of slightly less and more volume with the shape and atoms relaxed, at 0 K", "program": "dft", "known_error": "In our tests of r²SCAN on three strongly magnetic metals, the net moment's fall with pressure was within 12% of the measured one in two of them, but three times too small in YFe₂, and in 29 crystals whose d ln m/d ln V was 1 or more, another meta-GGA found no magnetic order in half, and typically differed by a factor of two in the rest."}, "caution": "Some of these results are doubtful; see the notes after them.", "values": {"log_moment_slope_with_log_volume": null, "hydrostatic_bulk_modulus_GPa": 125}, "structure": {"cell": {"a": 3.107, "b": 4.292, "c": 8.265}, "sites": [["V", "2a", 0, 0, 0], ["V", "4l", 0, 0.5, 0.2416], ["Pd", "2d", 0, 0, 0.5]], "relaxed_in": "r²SCAN", "starting_structure": "a guess, made by putting other elements into another crystal's structure, and relaxing or resizing it with learned potentials"}, "ground_state": {"method": "r²SCAN", "program": "dft", "energy_above_hull_meV_per_atom": 46, "magnetic_order": "antiferromagnetic", "kind_of_order_is_decided_in_this_method": false}, "notes_on_the_results": {"notes": ["With 2% less and more volume (steps of 0.02 in ln V), and the shape and atoms relaxed, in the same magnetic order, the pressure changes by +2.12 and −2.87 GPa, which is a bulk modulus of 125 GPa. Each 1% of volume changes a by 0.50%, b by 0.24% and c by 0.26%.", "The integral of the spin density's size, which is 0.53 μB per atom, changes by −57.77% when squeezed and by +20.98% when stretched. Those make no single slope, as where the spin state changes. The squeezed side alone gives a d ln m/d ln V of 28.89 and the stretched side 10.49, and neither counts as a result.", "Its elastic constants didn't settle whether the structure is mechanically stable, and these results are for it with its symmetry kept.", "The remaining notes are on the crystal's structure and ground state.", "Another structure of this formula, a measured one (COD 1523039) in space group Pm-3n, lies 42 meV per atom below the crystal.", "The magnetic order is undecided, since the lowest states are too close to rank with confidence. Only some starts reach its moments, and DFT often gives such a metal moments that the real one lacks, so this one's may not be real.", "In its magnetic order, a distortion strains the crystal by up to 0.4%, which is averaged out in the structure that is given."]}, "run_times": {"this_property": ["r²SCAN relaxation in a fixed cell, 11 runs (8 atoms, 912 k-points, spin-polarised): from 52 s (1 step) to 1.8 min (3 steps) on 16 vCPUs (Intel Xeon), summing to 13 min."]}}